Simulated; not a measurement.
{"formula": "MgGa4O7", "space_group": "C2/c", "property": "point defect", "of": {"defect": "N on O's site", "site": ["O", "8f", 0.1994, 0.4364, 0.0553]}, "method": {"name": "r²SCAN supercell at one k-point, searched from several starting structures in PBEsol, corrected for its size, and set against HSE06's band edges", "program": "VASP 6.6.1, with our DFT code for the band edges and the permittivity, and pydefect 0.10.1 for the correction", "known_error": "Twenty-four acceptors' levels were 0.26 eV from measured ones on average, and mostly too deep; formation energies were 0.5 eV off for Schottky and Frenkel pairs, nearly all in halides, and a like calculation of neutral oxygen vacancies was 0.8 eV off."}, "notes": ["N₂ and O₂ are taken as no richer than at 1000 K and 1 bar, and all else is at 0 K.", "The remaining notes are on the crystal's structure and ground state.", "The gap in r²SCAN is typically 20 to 30% too narrow, by our tests."], "caution": "Some of these results are doubtful; see the notes after them.", "structure": {"cell": {"a": 12.581, "b": 8.856, "c": 5.471, "beta": 104.97}, "sites": [["Mg", "4e", 0, 0.2194, 0.25], ["Ga", "8f", 0.1212, 0.4359, 0.7133], ["Ga", "8f", 0.1465, 0.0836, 0.8319], ["O", "4e", 0, 0.4541, 0.25], ["O", "8f", 0.1014, 0.2414, 0.6141], ["O", "8f", 0.1053, 0.0849, 0.1302], ["O", "8f", 0.1994, 0.4364, 0.0553]], "relaxed_in": "r²SCAN", "starting_structure": "a guess, made by putting other elements into another crystal's structure, and relaxing or resizing it with learned potentials"}, "values": {"host_band_gap_eV": 4.5, "stable_charges": [0, -1], "further_charges_may_be_stable": true, "transition_levels": [{"charges": "0/-1", "above_valence_band_eV": 2.23, "below_conduction_band_eV": 2.28}], "formation_energy_with_fermi_level_at_valence_band_top_eV": {"0": 2.32, "-1": 4.55}, "formation_energy_with_fermi_level_in_mid_gap_eV": 2.3, "growth_for_these_energies": {"favours_the_defect": "most", "chemical_potentials_from_elements_at_0_K_eV": {"N": -1.03, "O": -3.29}, "in_equilibrium_with": ["the phases into which the crystal would decompose, in its place", "N₂ gas at 1000 K and 1 bar", "solid Ga₂O₃ from the Materials Project", "solid GaN from the Materials Project"]}, "unpaired_electrons": {"0": 1, "-1": 0}, "capture_of_a_carrier": {"charge_before": 0, "captures": "electron", "zero_phonon_line_eV": 2.28, "relaxation_energy_eV": 1.15, "mean_phonon_energy_meV": 57, "huang_rhys_factor": 20.0, "classical_barrier_to_nonradiative_capture_eV": 0.28, "emission_peak_if_radiative_eV": 1.13, "emission_width_at_300_K_eV": 0.67}}, "ground_state": {"method": "r²SCAN", "program": "our DFT code", "energy_above_hull_meV_per_atom": 41, "magnetic_order": "none"}, "notes_on_the_results": {"notes": ["Charges from +1 to −1 were calculated, in a supercell of 96 atoms whose images lie 10.4 Å apart. There, at one mean-value k-point, away from Γ, VASP relaxed eleven defect structures with PBEsol, and then, with r²SCAN, the best at each charge that the defect held. A relaxation stops, often at its first step in the second functional, once it is predicted to gain under 4 meV more in the first or 8 meV in the second, and that gain is counted. One that runs out of steps may have up to 50 meV left. The size correction (after Kumagai and Oba) uses a static permittivity of 6 to 26 by axis. Of three sites it is on the one that is lowest at a charge of −1, by 0.35 and 0.87 eV in PBEsol. Its other charges were started only there, and on another site its levels may differ. Of the four sites that O has, only three were calculated.", "Aligned by the mean electrostatic potential, HSE06's valence-band top lies 0.81 eV below r²SCAN's, and its conduction-band bottom 0.37 eV above r²SCAN's, whose gap is 3.33 eV with the supercell's settings. Unless it is said below, a deep level stays put while those edges move, so its depth changes by that edge's shift.", "At a charge of −1, it has 3 Ga at 1.85 Å, where O had 3 Ga at 1.85 to 1.88 Å, and lies 0.3 Å off the site. At a charge of 0, with one unpaired electron and 80% of the atoms' spin on one N, it has 3 Ga at 1.89 to 1.92 Å, where O had 3 Ga at 1.85 to 1.88 Å. At a charge of +1, it has 3 Ga at 1.89 to 1.92 Å, where O had 3 Ga at 1.85 to 1.88 Å.", "These energies put the crystal 41 meV per atom above its competing phases of other formulas, so it is taken as level with them, which narrows the chemical potentials' range or fixes them.", "At a charge of 0 the defect can capture an electron from the conduction-band bottom, which frees 2.28 eV. The atoms then move, by 3.0 amu^½ Å in mass-weighted distance, and give 1.15 eV to phonons, so the emission peaks at 1.13 eV. Of that relaxation, 0.40 eV is the correction for the cell's size, mostly for the ions' polarisation beyond it. The motion and its forces are only those within the cell. By the forces that set off that motion, the phonons' mean energy is 57 meV, and so the Huang–Rhys factor is 20. That makes the band 0.60 eV wide at half its height in the cold, and 0.67 eV at 300 K. The two states' parabolas cross 0.28 eV up, which is the classical barrier to capture without light. Any error in HSE06's gap passes into these energies. Stiff modes rule the phonons' mean energy, so the Huang–Rhys factor is a lower bound. In our tests in GaN, this method's emission peaks were 0.15 to 0.9 eV too low.", "At a charge of +1, but for the move of the valence-band top to HSE06's, holes are bound hardly more deeply than in the perfect crystal, if at all, and may lie on the host. So that charge isn't counted. Whether a charge more positive than 0 is stable isn't known, since that turns on an energy that this method can't give.", "These numbers aren't settled, and are only for information. With the Fermi level at the valence-band top, the formation energy came out at 2.24 eV at a charge of +1. Counted from the valence-band top, the runs put the level (+1/0) at 0.09 eV.", "Only the nearest neighbours are listed, so longer bonds may be left out. HSE06 often makes so wide a gap too narrow, by a few tenths of an eV or, in the widest, by over 2 eV, so levels may lie further from one edge or both than is given, and one just inside the true gap may be missed. The edges' error also passes into the formation energies of charged states, and of those with a shallow or localised carrier."]}, "run_times": {"this_property": ["Our DFT code, r²SCAN single point (24 atoms, 36 k-points): 10 s on 4 vCPUs (Intel Xeon).", "Our DFT code, HSE06 single point with band energies (24 atoms, 30 k-points, bands at 2 k-points): 93 s on 16 vCPUs (Intel Xeon).", "Our DFT code, r²SCAN single point with band energies (24 atoms, 64 k-points, bands at 4 k-points): 21 s on 4 vCPUs (Intel Xeon).", "Our DFT code, r²SCAN DFPT Γ-point phonons, permittivity and Born charges with their ground state (24 atoms, 36 k-points, further k-points of its own for the field's response): 65 s on 16 vCPUs (AMD EPYC).", "pydefect, finite-size charge corrections, 12 runs: 2 to 4 s each on 4 vCPUs (AMD EPYC), summing to 33 s.", "Its runs, timed or not, include those on the perfect crystal, and any on an element, but not those behind its hull of competing phases."]}}